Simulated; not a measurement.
{"material": "amorphous SiO₂/largely crystalline HfO₂ with an oxide layer of 75% Ac and 25% Sr", "family": "dipole layers between amorphous silica and largely crystalline hafnia", "design": {"dopant": "Ac", "codopant": "Sr", "share": 25}, "added_cations_1e14_per_cm2": {"Ac": 5.44, "Sr": 1.81}, "method": "Learned potentials made this structure. NEP89 quenched the two films, and PET-MAD relaxed them, and then, with every mass set to 25 u, melted the middle of the stack at 5000 K, held it at 3200 K for 4.5 ps, cooled it to 1400 K in 9 ps and then to 100 K, and relaxed it. r²SCAN at 500 eV (PAW, Γ point, dipole correction) then relaxed it for up to 12 steps, towards 0.12 eV/Å. Atoms tagged 0 stayed where the potentials put them, and those tagged 2 moved as one body. The undoped stacks' and crystalline oxides' values were calculated beforehand in the DFT code, with the same PAW files. A threshold shift is the vacuum step of a blank, which is the same stack with a layer of HfO₂, less this stack's.", "check_against_measurements": "This method missed its check: for six elements, differences between mean shifts were 0.32 V off, where 0.25 was allowed and predicting no change gives 0.44. That supports a large change's direction, and not its size. The other quantities are unchecked. No measured shift was compared for Ac. Measured with Sr alone, in other stacks: the most negative of five caps of unknown dose (Kirsch et al., Applied Physics Letters, 2008), whose shifts were 0.25 to 0.6 V in size (Sivasubramani et al., VLSI Symposium 2007).", "limits": "There is no silicon channel, gate metal or fixed charge, and the layer was put at the interface by hand. The potentials have no explicit long-range electrostatics. PET-MAD's energies favour large dipoles more than r²SCAN's do, so it probably exaggerates differences between layers. The slab's free faces can set its gap. The melt's height is fixed by an assumed volume for each oxide, which the added thickness mostly repeats.", "note": "This is one small glass. Its step scatters from glass to glass by 0.6 to 1.2 V, depending on the layer, so only the mean of many is a prediction. A state's shares are as the DFT code divides it among the atoms, and another division would give other shares.", "zero_of_the_shifts": "The blank only adds HfO₂ to HfO₂, which should shift nothing, yet its vacuum step lies 0.26 ± 0.05 V from that of the stack with no layer, for an unknown cause. So the zero of these shifts is unsure by about that much, and those from the blank were mostly more negative than the measured ones.", "threshold_shift_of_all_cells_V": {"mean": -0.721, "standard_error": 0.079, "cells": 128, "mean_from_the_stack_with_no_layer": -0.456}, "r2SCAN": {"vacuum_step_hafnia_less_silica_eV": -0.517, "slab_gap_eV": 3.834, "highest_filled_state_shares": {"O": 0.93, "Si": 0.01, "Hf": 0.02, "Ac": 0.04, "Sr": 0.0}, "lowest_empty_state_shares": {"O": 0.39, "Si": 0.0, "Hf": 0.61, "Ac": 0.0, "Sr": 0.0}, "threshold_shift_V": -1.41, "largest_force_left_eV_per_angstrom": 0.737, "dopants": {"Ac": {"effective_coordination_number": 5.16, "oxygen_bond_angstrom": 2.492, "share_of_its_oxygens_on_Si": 0.39, "share_of_its_oxygens_on_Hf": 0.57}, "Sr": {"effective_coordination_number": 6.19, "oxygen_bond_angstrom": 2.571, "share_of_its_oxygens_on_Si": 0.46, "share_of_its_oxygens_on_Hf": 0.46}}, "Si_O_Si_bridges": 43, "oxygens_on_one_Si": 10, "O_O_bonds": 0}, "structure_from_the_learned_potentials": {"cell_angstrom": [10.5, 10.5, 29.0], "elements": "O O O O Si O O Si Si Si O O Si O O O O Si Si O O O O O Si Si O Si O O O O O Si Si Si O Si Si Si Si O O O O O O Si O O O O O O O O O O Si Si Si O O Si O O Si O O O Si O O O O O Hf O O Hf O O O O Hf O O O O O O O Hf O Hf O Hf O O Hf O O Hf Hf Hf Hf O Hf Hf O O Hf O O Hf O O O O O O Hf Hf O Hf O O O O O Hf Hf Hf O O Hf O Hf O O Hf O O O O Ac Ac O Ac O O Ac Ac O O O Sr O O Ac O Sr O", "tags": "1011010000011000100100010110010101111111100011011001010111101110100100012111122221221221111122111222111211122112121221212111211212122222122112221111111111111111111", "positions_angstrom": [[2.689, 6.709, 10.054], [8.428, 9.501, 7.18], [1.351, 2.699, 9.235], [0.327, 5.515, 10.326], [6.46, 1.243, 5.703], [7.162, 8.608, 12.038], [7.334, 5.438, 5.42], [0.918, 10.482, 6.217], [5.293, 10.36, 7.948], [8.407, 6.592, 5.878], [3.147, 2.494, 5.786], [9.315, 4.454, 12.263], [6.826, 7.658, 10.814], [2.041, 4.934, 5.756], [6.105, 4.55, 7.67], [6.341, 0.931, 7.296], [4.8, 10.491, 9.541], [0.314, 2.493, 8.03], [7.405, 8.448, 7.875], [2.674, 1.523, 11.008], [0.814, 1.424, 6.94], [8.409, 8.034, 5.048], [5.873, 8.886, 7.486], [4.676, 5.085, 9.961], [0.693, 5.272, 6.624], [3.447, 0.113, 10.516], [5.586, 1.615, 11.9], [3.574, 0.929, 5.831], [9.287, 2.164, 8.423], [5.444, 2.74, 9.447], [3.861, 0.274, 7.307], [3.984, 10.067, 11.974], [2.281, 0.068, 5.319], [0.787, 9.457, 9.047], [4.062, 6.286, 10.842], [0.32, 5.03, 11.891], [8.119, 2.444, 18.114], [1.196, 6.555, 9.433], [9.235, 1.279, 9.832], [6.934, 2.447, 16.865], [4.816, 0.649, 13.005], [7.872, 6.982, 7.371], [10.147, 10.115, 5.269], [5.003, 0.852, 5.033], [5.205, 7.469, 10.704], [0.436, 7.989, 9.63], [0.218, 3.897, 7.289], [6.414, 2.313, 10.703], [0.616, 7.891, 20.049], [9.927, 5.966, 5.853], [1.153, 6.205, 7.852], [7.603, 6.227, 11.165], [7.592, 0.254, 5.043], [5.774, 10.277, 13.957], [3.555, 4.084, 7.797], [7.688, 1.326, 10.294], [2.197, 9.876, 9.763], [7.115, 5.11, 13.592], [1.309, 2.397, 10.819], [6.264, 4.364, 6.038], [7.709, 4.879, 12.124], [9.989, 10.349, 9.522], [1.363, 3.694, 11.833], [4.898, 4.13, 8.71], [10.267, 1.827, 11.029], [6.743, 2.852, 5.588], [3.355, 4.049, 6.171], [0.622, 6.208, 12.92], [0.94, 9.397, 7.421], [4.732, 4.597, 5.483], [8.635, 9.6, 5.57], [7.463, 8.34, 9.483], [4.625, 9.635, 22.151], [8.411, 9.69, 18.22], [9.987, 9.897, 14.131], [0.759, 4.403, 20.068], [9.828, 4.452, 18.514], [7.394, 0.889, 23.911], [2.096, 9.633, 21.945], [0.854, 2.635, 23.534], [7.394, 7.891, 23.923], [5.766, 7.984, 16.19], [7.394, 4.384, 23.917], [4.95, 4.389, 23.96], [4.479, 0.709, 18.628], [4.95, 7.883, 23.962], [4.629, 2.637, 22.146], [8.095, 7.885, 20.187], [8.54, 0.905, 20.254], [2.965, 7.962, 16.006], [3.27, 4.468, 20.188], [3.78, 1.541, 13.84], [6.099, 2.636, 23.54], [9.872, 9.635, 22.154], [4.415, 4.555, 18.115], [0.834, 0.924, 19.988], [7.155, 2.631, 19.953], [4.952, 0.888, 23.962], [7.345, 6.144, 21.962], [6.097, 9.635, 23.543], [5.947, 4.174, 19.695], [3.187, 7.92, 20.279], [9.888, 0.899, 18.52], [0.849, 6.136, 23.536], [1.938, 2.718, 19.805], [1.908, 9.569, 19.847], [3.104, 6.207, 18.168], [3.511, 7.886, 22.431], [6.093, 6.136, 23.543], [8.384, 6.144, 18.307], [3.911, 4.749, 16.17], [8.758, 7.887, 22.444], [9.521, 4.482, 16.456], [7.344, 9.637, 21.958], [7.057, 5.974, 19.796], [4.628, 6.138, 22.143], [10.206, 4.389, 23.964], [5.929, 1.214, 17.224], [2.147, 7.889, 23.909], [5.978, 1.022, 19.985], [9.874, 6.139, 22.15], [1.924, 6.183, 19.848], [7.173, 9.744, 19.818], [3.301, 0.792, 20.303], [3.514, 4.387, 22.428], [1.497, 3.752, 14.8], [8.483, 4.351, 20.208], [2.1, 2.638, 21.945], [10.071, 7.911, 16.52], [2.147, 4.383, 23.902], [4.304, 7.922, 17.545], [3.516, 0.886, 22.428], [8.762, 4.388, 22.443], [10.207, 0.887, 23.963], [9.876, 2.639, 22.15], [0.852, 9.633, 23.535], [0.41, 2.716, 18.288], [8.764, 0.887, 22.44], [2.147, 0.884, 23.899], [5.617, 6.375, 18.449], [9.753, 7.886, 18.488], [2.098, 6.142, 21.949], [10.205, 7.884, 23.967], [7.349, 2.642, 21.956], [7.955, 7.804, 14.558], [7.418, 5.943, 15.917], [3.596, 3.874, 13.966], [3.916, 5.944, 12.396], [9.416, 8.134, 12.801], [0.478, 9.636, 18.299], [3.133, 9.764, 18.078], [9.968, 2.727, 14.892], [1.149, 9.621, 15.883], [3.528, 2.594, 18.368], [7.631, 2.117, 15.471], [5.549, 9.289, 18.76], [1.542, 5.898, 16.092], [10.047, 0.891, 16.497], [0.453, 6.111, 18.298], [7.582, 9.886, 15.654], [6.22, 3.88, 17.017], [5.179, 7.961, 13.623], [7.029, 3.671, 11.309]]}, "structure_after_r2SCAN": {"cell_angstrom": [10.5, 10.5, 29.0], "elements": "O O O O Si O O Si Si Si O O Si O O O O Si Si O O O O O Si Si O Si O O O O O Si Si Si O Si Si Si Si O O O O O O Si O O O O O O O O O O Si Si Si O O Si O O Si O O O Si O O O O O Hf O O Hf O O O O Hf O O O O O O O Hf O Hf O Hf O O Hf O O Hf Hf Hf Hf O Hf Hf O O Hf O O Hf O O O O O O Hf Hf O Hf O O O O O Hf Hf Hf O O Hf O Hf O O Hf O O O O Ac Ac O Ac O O Ac Ac O O O Sr O O Ac O Sr O", "tags": "1011010000011000100100010110010101111111100011011001010111101110100100012111122221221221111122111222111211122112121221212111211212122222122112221111111111111111111", "positions_angstrom": [[2.786, 6.815, 9.948], [8.428, 9.501, 7.18], [1.358, 2.672, 9.224], [0.467, 5.478, 10.249], [6.46, 1.243, 5.703], [7.387, 8.425, 12.014], [7.334, 5.438, 5.42], [0.918, 10.482, 6.217], [5.293, 10.36, 7.948], [8.407, 6.592, 5.878], [3.147, 2.494, 5.786], [9.342, 4.615, 12.155], [6.953, 7.624, 10.733], [2.041, 4.934, 5.756], [6.105, 4.55, 7.67], [6.341, 0.931, 7.296], [4.8, 10.504, 9.525], [0.314, 2.493, 8.03], [7.405, 8.448, 7.875], [2.645, 1.48, 10.99], [0.814, 1.424, 6.94], [8.409, 8.034, 5.048], [5.873, 8.886, 7.486], [4.679, 5.062, 9.975], [0.693, 5.272, 6.624], [3.441, 0.102, 10.489], [5.544, 1.736, 11.812], [3.574, 0.929, 5.831], [9.287, 2.164, 8.423], [5.427, 2.714, 9.372], [3.861, 0.274, 7.307], [4.012, 10.051, 11.921], [2.281, 0.068, 5.319], [0.791, 9.447, 9.035], [4.124, 6.352, 10.792], [0.398, 5.026, 11.806], [8.8, 2.507, 17.474], [1.284, 6.574, 9.402], [9.208, 1.236, 9.794], [7.572, 2.617, 16.323], [4.905, 0.643, 12.898], [7.872, 6.982, 7.371], [10.147, 10.115, 5.269], [5.003, 0.852, 5.033], [5.31, 7.486, 10.634], [0.46, 7.974, 9.621], [0.218, 3.897, 7.289], [6.445, 2.288, 10.589], [1.23, 8.217, 19.309], [9.927, 5.966, 5.853], [1.153, 6.205, 7.852], [7.689, 6.155, 10.732], [7.592, 0.254, 5.043], [6.04, 10.348, 13.639], [3.555, 4.084, 7.797], [7.646, 1.202, 10.21], [2.201, 9.844, 9.743], [6.895, 5.271, 13.136], [1.277, 2.337, 10.8], [6.264, 4.364, 6.038], [7.743, 4.932, 11.826], [9.985, 10.32, 9.477], [1.297, 3.615, 11.82], [4.898, 4.13, 8.71], [10.228, 1.79, 10.976], [6.743, 2.852, 5.588], [3.355, 4.049, 6.171], [0.833, 6.145, 12.83], [0.94, 9.397, 7.421], [4.732, 4.597, 5.483], [8.635, 9.6, 5.57], [7.522, 8.461, 9.456], [5.207, 9.98, 21.454], [9.019, 9.934, 17.542], [10.562, 10.1, 13.455], [1.368, 4.726, 19.39], [10.444, 4.81, 17.829], [7.976, 1.234, 23.214], [2.678, 9.979, 21.248], [1.436, 2.981, 22.836], [7.976, 8.236, 23.226], [6.37, 8.26, 15.701], [7.976, 4.729, 23.22], [5.533, 4.735, 23.263], [5.08, 1.027, 17.923], [5.532, 8.229, 23.265], [5.211, 2.983, 21.449], [8.671, 8.247, 19.591], [9.126, 1.227, 19.605], [3.648, 8.272, 15.331], [3.851, 4.796, 19.532], [3.871, 1.422, 13.823], [6.681, 2.981, 22.843], [10.454, 9.98, 21.457], [5.068, 4.901, 17.728], [1.425, 1.272, 19.342], [7.693, 3.062, 19.216], [5.534, 1.233, 23.265], [7.927, 6.489, 21.265], [6.68, 9.98, 22.846], [6.501, 4.657, 19.405], [3.795, 8.257, 19.566], [10.462, 1.21, 17.862], [1.431, 6.481, 22.839], [2.507, 3.026, 19.095], [2.512, 9.922, 19.144], [3.708, 6.496, 17.511], [4.093, 8.231, 21.734], [6.675, 6.482, 22.846], [9.032, 6.547, 17.65], [5.083, 5.199, 15.696], [9.34, 8.233, 21.747], [10.006, 4.801, 15.865], [7.926, 9.982, 21.261], [7.733, 6.384, 19.168], [5.21, 6.483, 21.446], [10.788, 4.735, 23.267], [6.533, 1.365, 16.462], [2.729, 8.234, 23.212], [6.58, 1.424, 19.233], [10.456, 6.484, 21.453], [2.494, 6.519, 19.149], [7.787, 10.091, 19.14], [3.903, 1.116, 19.607], [4.096, 4.732, 21.731], [2.313, 4.011, 14.6], [9.096, 4.684, 19.482], [2.683, 2.984, 21.248], [11.003, 8.261, 15.807], [2.729, 4.728, 23.205], [4.893, 8.225, 16.995], [4.098, 1.231, 21.731], [9.344, 4.733, 21.746], [10.789, 1.232, 23.266], [10.458, 2.985, 21.453], [1.434, 9.979, 22.838], [0.996, 3.029, 17.58], [9.346, 1.232, 21.743], [2.729, 1.229, 23.202], [6.241, 6.717, 17.9], [10.457, 8.231, 17.656], [2.68, 6.488, 21.252], [10.787, 8.229, 23.27], [7.931, 2.987, 21.259], [8.671, 7.881, 14.334], [7.719, 6.063, 15.447], [4.444, 3.947, 13.832], [3.911, 6.05, 12.338], [9.859, 8.218, 12.424], [1.121, 10.011, 17.621], [3.734, 10.089, 17.385], [10.672, 3.029, 14.468], [1.915, 10.104, 15.143], [4.129, 2.924, 17.696], [8.14, 2.64, 14.831], [6.122, 9.623, 18.176], [2.064, 6.313, 15.285], [10.546, 1.106, 15.846], [1.102, 6.413, 17.573], [8.156, 10.104, 15.026], [6.905, 3.934, 17.046], [5.31, 7.99, 13.477], [7.22, 3.6, 11.069]]}, "run_times": ["melt and quench of 2 cells with the learned potential PET-MAD, 64 runs (163 atoms): 2,123 to 6,211 s each on 4 vCPUs (AMD EPYC, Intel Xeon).", "r²SCAN relaxation, 128 runs (163 atoms): 343 to 2,501 s each on 16 vCPUs (AMD EPYC, Intel Xeon).", "HSE06 single point, 4 runs (163 atoms): 776 to 2,224 s each on 16 vCPUs (AMD EPYC, Intel Xeon)."]}